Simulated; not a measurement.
{"formula": "La3MgN3", "space_group": "P4/mmm", "property": "plasma frequency and Fermi velocity", "method": {"name": "r²SCAN", "program": "The DFT code and BoltzTraP2 26.3.1", "known_error": "In our tests on 28 metals, its plasma frequencies missed the measured ones by 13% in the median and were mostly too high, most of all in the magnets Fe and FeSn, at 1.7 and 2.6 times the measured."}, "notes": ["BoltzTraP2 interpolated the bands from 164 irreducible k-points. The sums over the Fermi surface are at 300 K, without spin–orbit coupling. The plasma frequency is Drude's, unscreened. All electrons are taken to have one mean free path λ, which isn't calculated. Correlations that make electrons heavier are left out.", "These are the figures of the magnetic order that is given, and can change much with that order."], "caution": "The crystal's structure or ground state is in some doubt; see the notes after the results.", "structure": {"cell": {"a": 3.747, "c": 9.614}, "sites": [["La", "1a", 0, 0, 0], ["La", "2h", 0.5, 0.5, 0.2679], ["Mg", "1b", 0, 0, 0.5], ["N", "1c", 0.5, 0.5, 0], ["N", "2g", 0, 0, 0.2699]], "relaxed_in": "r²SCAN", "starting_structure": "a calculated one from the Alexandria database"}, "values": {"plasma_frequency_eV": 2.6, "rms_fermi_velocity_1e5_m_per_s": 3.39, "resistivity_times_mean_free_path_1e-16_ohm_m2": 29.0, "lowest_plasma_frequency_eV": 2.32, "highest_plasma_frequency_eV": 3.08, "resistivity_times_mean_free_path_along_best_axis_1e-16_ohm_m2": 20.2, "resistivity_times_mean_free_path_along_worst_axis_1e-16_ohm_m2": 36.9, "spin_polarisation_of_current_percent": -33}, "ground_state": {"method": "r²SCAN", "program": "dft", "energy_above_hull_meV_per_atom": 61, "magnetic_order": "ferromagnetic", "kind_of_order_is_decided_in_this_method": false}, "notes_on_the_results": {"notes": ["The plasma frequency is 2.32 eV in the ab plane and 3.08 along c, with a root mean square of 2.60.", "The resistivity times λ is 36.9 × 10⁻¹⁶ Ω m² in the ab plane and 20.2 along c, with a harmonic mean of 29.0.", "The mean plasma frequency is 1.50 eV for the majority spin and 2.12 eV for the minority spin, which add in squares. In these sums the two spins have 0.08 and 0.35 states per eV and atom, with root-mean-square velocities of 4.58 and 3.06 × 10⁵ m/s. With one relaxation time, the current's spin polarisation is 33%, in favour of the minority spin.", "The remaining notes are on the crystal's structure and ground state.", "The magnetic order is undecided, since no order with opposed spins was tried. DFT often gives a metal weak moments that the real one lacks, so this one's may not be real."]}, "run_times": {"this_property": ["r²SCAN single point with band energies, 3 runs (7 atoms, 726 k-points, spin-polarised): from 10 s (bands at 72 k-points) to 16 s (bands at 320 k-points) on 16 vCPUs (AMD EPYC), summing to 41 s.", "BoltzTraP2, band interpolation and Boltzmann transport, 2 runs (7 atoms, 8 bands): 7 s (72 irreducible k-points) and 7 s (164 irreducible k-points) on 4 vCPUs (AMD EPYC).", "Together these used 12 vCPU-minutes."]}}